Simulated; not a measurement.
{"formula": "Gd3InO6", "space_group": "R-3", "property": "Bader charges", "method": {"name": "r²SCAN, with Bader's analysis of the density", "program": "our DFT code", "known_error": "In our tests on over 100 crystals, our DFT code's and VASP's mean charges of an element differed by 0.01 e in the median, and by about 0.3 e at most, in perchlorates, where our DFT code's match a calculation with all the electrons."}, "notes": ["A Bader charge is not an oxidation state: in a salt it's usually smaller, and in an alloy it also counts how the atoms share the space.", "Our own script averages the atoms' charges, and gives any maximum of the density on a bond between two like atoms of a non-metal or metalloid to those atoms.", "The remaining notes are on the crystal's structure and ground state.", "The gap in r²SCAN is typically 20 to 30% too narrow, by our tests.", "r²SCAN can choose the wrong magnetic order, or give one to a crystal that really has none."], "caution": "The crystal's structure or ground state is in some doubt; see the notes after the results.", "values": {"mean_charges_e": {"Gd": 2.13, "In": 1.93, "O": -1.39}, "mean_basin_volumes_Å3": {"Gd": 15.3, "In": 11.9, "O": 15.5}}, "structure": {"cell": {"a": 9.666, "c": 11.167}, "sites": [["Gd", "18f", 0.0404, 0.2665, 0.2062], ["In", "3a", 0, 0, 0], ["In", "3b", 0, 0, 0.5], ["O", "18f", 0.0281, 0.1864, 0.8771], ["O", "18f", 0.0276, 0.2117, 0.4033]], "relaxed_in": "r²SCAN", "starting_structure": "a calculated one from the Materials Project"}, "ground_state": {"method": "r²SCAN", "program": "our DFT code", "energy_above_hull_meV_per_atom": 8, "magnetic_order": "antiferromagnetic"}, "notes_on_the_results": {"notes": ["The remaining notes are on the crystal's structure and ground state.", "Learned potentials relaxed some other structures of this formula and put them higher, and DFT didn't calculate them, so one may still be lower."]}, "run_times": {"this_property": ["Our DFT code, r²SCAN single point with Bader charges (20 atoms, 128 k-points, spin-polarised): 55 s on 16 vCPUs (AMD EPYC)."]}}